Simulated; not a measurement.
{"formula": "RbNbI6", "space_group": "C2/c", "property": "electric field gradients and quadrupole couplings", "method": {"name": "r²SCAN+rVV10", "program": "dft", "known_error": "In our tests on 74 crystals, 83 quadrupole couplings of various elements lay typically 10% from the measured ones, and within 25% four times in five, though small ones can be far off."}, "notes": ["The gradients are for atoms at rest. Vzz is the tensor's principal value of largest size. A coupling is the size of eQVzz/h, for the isotope's tabulated quadrupole moment Q (Stone, IAEA, INDC(NDS)-0833, 2021). A site's number counts its element's sites in the structure's order.", "Spin–orbit coupling is left out, which can move the gradients at and beside I. In our tests it moved some heavy elements' by next to nothing, and Bi's in Bi₂Se₃ by over half.", "The remaining notes are on the crystal's structure and ground state.", "With spin–orbit coupling a gap in r²SCAN+rVV10 is usually too narrow, so it needn't be nearer the real one than the gap without."], "caution": "Some of these results are doubtful; see the notes after them.", "values": {"sites": {"Rb": {"Vzz_1e21_V_per_m2": 0.23, "asymmetry": 0.83, "isotope": "87Rb", "quadrupole_coupling_size_MHz": 0.728, "highest_NQR_line_MHz": 0.403}, "Nb": {"Vzz_1e21_V_per_m2": -1.0, "asymmetry": 0.97, "isotope": "93Nb", "quadrupole_coupling_size_MHz": 7.75, "highest_NQR_line_MHz": 1.19}, "I1": {"Vzz_1e21_V_per_m2": 27.7, "asymmetry": 0.05, "Vzz_axis": "towards a neighbouring Nb", "isotope": "127I", "quadrupole_coupling_size_MHz": 461, "highest_NQR_line_MHz": 138}, "I2": {"Vzz_1e21_V_per_m2": 24.9, "asymmetry": 0.05, "Vzz_axis": "towards a neighbouring Nb", "isotope": "127I", "quadrupole_coupling_size_MHz": 415, "highest_NQR_line_MHz": 124}, "I3": {"Vzz_1e21_V_per_m2": 27.0, "asymmetry": 0.17, "Vzz_axis": "towards a neighbouring Nb", "isotope": "127I", "quadrupole_coupling_size_MHz": 450, "highest_NQR_line_MHz": 134}}}, "structure": {"cell": {"a": 13.401, "b": 7.042, "c": 13.579, "beta": 101.6}, "sites": [["Rb", "4e", 0, 0.0725, 0.25], ["Nb", "4c", 0.25, 0.25, 0], ["I", "8f", 0.0714, 0.4086, 0.894], ["I", "8f", 0.1446, 0.074, 0.531], ["I", "8f", 0.2118, 0.405, 0.176]], "relaxed_in": "r²SCAN+rVV10", "starting_structure": "a guess, made by putting other elements into another crystal's structure, and relaxing or resizing it with learned potentials"}, "ground_state": {"method": "r²SCAN+rVV10", "program": "dft", "energy_above_hull_meV_per_atom": 0, "magnetic_order": "none"}, "notes_on_the_results": {"notes": ["By Löwdin's projections, I1's p orbital along the axis of Vzz holds 1.62 electrons, and the two across it 1.81 each on average; I2's p orbital along the axis of Vzz holds 1.63 electrons, and the two across it 1.80 each on average; I3's p orbital along the axis of Vzz holds 1.62 electrons, and the two across it 1.82 each on average. These counts move charge from anions to cations, so they compare only between sites with like neighbours, and to about 0.03 electron. In our tests an imbalance of under 0.2 electron followed the gradient poorly.", "Where the asymmetry is near 1, Vzz's sign and axis say little.", "The remaining notes are on the crystal's structure and ground state.", "At its size, the gap in r²SCAN+rVV10 is typically 20 to 40% too narrow, by our tests, and can be under half the real one."]}, "run_times": {"this_property": ["r²SCAN+rVV10 single point with electric field gradients (16 atoms, 72 k-points): 21 s on 16 vCPUs (Intel Xeon).", "r²SCAN+rVV10 single point (16 atoms, 72 k-points): 14 s on 16 vCPUs (AMD EPYC).", "Together these used 9.3 vCPU-minutes."]}}